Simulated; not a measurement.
{"formula": "C2H7GdO8S", "space_group": "P-1", "property": "band gap and magnetic moments under pressure", "method": {"name": "r²SCAN+rVV10, from cells of slightly less and more volume with the shape and atoms relaxed, at 0 K", "program": "dft", "known_error": "In our tests of r²SCAN on nine mostly stiff crystals without moments, the gap's dE/d ln V was on average 1.0 eV from the measured one and its dE/dP 7 meV per GPa, though a soft crystal's error per GPa can be many times that, and those tests say nothing of a magnet's slopes."}, "notes": ["Its molecules, chains or layers are only weakly bound to one another, so the modulus, and any slope per GPa, is rough.", "The remaining notes are on the crystal's structure and ground state.", "The gap in r²SCAN+rVV10 is typically 20 to 30% too narrow, by our tests.", "r²SCAN+rVV10 can choose the wrong magnetic order, or give one to a crystal that really has none."], "caution": "The crystal's structure or ground state is in some doubt; see the notes after the results.", "values": {"gap_slope_with_pressure_meV_per_GPa": 78.3, "gap_slope_with_log_volume_eV": -4.05, "least_direct_gap_slope_with_log_volume_eV": -4.6, "log_moment_slope_with_log_volume": 0.0, "hydrostatic_bulk_modulus_GPa": 51.8}, "structure": {"cell": {"a": 6.693, "b": 6.812, "c": 8.557, "alpha": 111.68, "beta": 89.84, "gamma": 107.18}, "sites": [["Gd", "2i", 0.1185, 0.3524, 0.1323], ["H", "2i", 0.0724, 0.9794, 0.7109], ["H", "2i", 0.1155, 0.2038, 0.4268], ["H", "2i", 0.1759, 0.6812, 0.5069], ["H", "2i", 0.4036, 0.6842, 0.4486], ["H", "2i", 0.485, 0.1864, 0.2804], ["H", "2i", 0.4139, 1.0285, 0.8381], ["H", "2i", 0.4531, 0.9486, 0.3354], ["C", "2i", 0.2614, 0.8852, 0.1147], ["C", "2i", 0.4574, 0.0085, 0.2336], ["O", "2i", 0.0032, 0.1811, 0.3411], ["O", "2i", 0.1624, 0.5278, 0.7368], ["O", "2i", 0.1722, 0.6804, 0.0809], ["O", "2i", 0.1811, 0.9801, 0.0401], ["O", "2i", 0.21, 0.2594, 0.8457], ["O", "2i", 0.2524, 0.6254, 0.4119], ["O", "2i", 0.3166, 0.2498, 0.5743], ["O", "2i", 0.4885, 0.4487, 0.1681], ["S", "2i", 0.3005, 0.3986, 0.7473]], "relaxed_in": "r²SCAN+rVV10", "starting_structure": "a measured one from the Crystallography Open Database"}, "ground_state": {"method": "r²SCAN+rVV10", "program": "dft", "energy_above_hull_meV_per_atom": 31, "band_gap_eV": 4.75, "magnetic_order": "ferromagnetic", "kind_of_order_is_decided_in_this_method": false}, "notes_on_the_results": {"notes": ["With 2% less and more volume (steps of 0.02 in ln V), and the shape and atoms relaxed, in the same magnetic order, the pressure changes by +1.11 and −0.96 GPa, which is a bulk modulus of 51.8 GPa. Each 1% of volume changes a by 0.18%, b by 0.33% and c by 0.44%, and the angles too.", "The r²SCAN+rVV10 gap changes by +81 meV when squeezed and by −81 meV when stretched, so dE/d ln V is −4.05 eV and dE/dP is 78.3 meV per GPa.", "The least direct gap changes by +93 meV when squeezed and by −91 meV when stretched, so its dE/d ln V is −4.60 eV and its dE/dP is 88.9 meV per GPa.", "The integral of the spin density's size, which is 0.37 μB per atom, changes by −0.01% when squeezed and by +0.01% when stretched, so d ln m/d ln V is 0.00. The net moment doesn't change.", "The remaining notes are on the crystal's structure and ground state.", "The magnetic order is undecided, since the lowest states are too close to rank with confidence."]}, "run_times": {"this_property": ["r²SCAN+rVV10 relaxation in a fixed cell, 9 runs (38 atoms, 120 k-points, spin-polarised): from 42 s (1 step) to 3.3 min (9 steps) on 16 vCPUs (AMD EPYC), summing to 19 min.", "r²SCAN+rVV10 single point with band energies, 3 runs (38 atoms, 120 k-points, bands at 78 k-points, spin-polarised): 45 to 51 s each on 16 vCPUs (AMD EPYC), summing to 2.4 min.", "Together these used 5.6 vCPU-hours."]}}